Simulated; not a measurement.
{"material": "amorphous SiO₂/largely crystalline HfO₂ with an oxide layer of 50% Rb and 50% Ta", "family": "dipole layers between amorphous silica and largely crystalline hafnia", "design": {"dopant": "Rb", "codopant": "Ta", "share": 50}, "added_cations_1e14_per_cm2": {"Rb": 3.63, "Ta": 3.63}, "method": "Learned potentials made this structure. NEP89 quenched the two films, and PET-MAD relaxed them, and then, with every mass set to 25 u, melted the middle of the stack at 5000 K, held it at 3200 K for 4.5 ps, cooled it to 1400 K in 9 ps and then to 100 K, and relaxed it. r²SCAN at 500 eV (PAW, Γ point, dipole correction) then relaxed it for up to 12 steps, towards 0.12 eV/Å. Atoms tagged 0 stayed where the potentials put them, and those tagged 2 moved as one body. The undoped stacks' and crystalline oxides' values were calculated beforehand in the DFT code, with the same PAW files. A threshold shift is the vacuum step of a blank, which is the same stack with a layer of HfO₂, less this stack's.", "check_against_measurements": "This method missed its check: for six elements, differences between mean shifts were 0.32 V off, where 0.25 was allowed and predicting no change gives 0.44. That supports a large change's direction, and not its size. The other quantities are unchecked. No measured shift was compared for Rb.", "limits": "There is no silicon channel, gate metal or fixed charge, and the layer was put at the interface by hand. The potentials have no explicit long-range electrostatics. PET-MAD's energies favour large dipoles more than r²SCAN's do, so it probably exaggerates differences between layers. The slab's free faces can set its gap. The melt's height is fixed by an assumed volume for each oxide, which the added thickness mostly repeats.", "note": "This is one small glass. Its step scatters from glass to glass by 0.6 to 1.2 V, depending on the layer, so only the mean of many is a prediction. A state's shares are as the DFT code divides it among the atoms, and another division would give other shares.", "zero_of_the_shifts": "The blank only adds HfO₂ to HfO₂, which should shift nothing, yet its vacuum step lies 0.26 ± 0.05 V from that of the stack with no layer, for an unknown cause. So the zero of these shifts is unsure by about that much, and those from the blank were mostly more negative than the measured ones.", "threshold_shift_of_all_cells_V": {"mean": -1.18, "standard_error": 0.084, "cells": 128, "mean_from_the_stack_with_no_layer": -0.916}, "r2SCAN": {"vacuum_step_hafnia_less_silica_eV": -0.746, "slab_gap_eV": 3.792, "highest_filled_state_shares": {"O": 0.95, "Si": 0.0, "Hf": 0.05, "Ta": 0.0, "Rb": 0.0}, "lowest_empty_state_shares": {"O": 0.35, "Si": 0.01, "Hf": 0.05, "Ta": 0.59, "Rb": 0.0}, "threshold_shift_V": -0.028, "largest_force_left_eV_per_angstrom": 0.084, "dopants": {"Rb": {"effective_coordination_number": 8.04, "oxygen_bond_angstrom": 2.997, "share_of_its_oxygens_on_Si": 0.52, "share_of_its_oxygens_on_Hf": 0.48}, "Ta": {"effective_coordination_number": 4.74, "oxygen_bond_angstrom": 1.924, "share_of_its_oxygens_on_Si": 0.35, "share_of_its_oxygens_on_Hf": 0.41}}, "Si_O_Si_bridges": 43, "oxygens_on_one_Si": 11, "O_O_bonds": 0}, "structure_from_the_learned_potentials": {"cell_angstrom": [10.5, 10.5, 30.0], "elements": "O O O O O O Si O O O O Si O Si O O O O O O Si Si O O O Si O O Si Si O O Si O O O Si Si O O O Si O Si O Si O O O O O Si Si Si O O Si Si O Si O Si O Si O O O Si O O O Si O O O Hf O O O Hf Hf Hf O O O Hf Hf O O O O O O O O O O O Hf O O Hf O Hf O Hf O O Hf Hf O O Hf O O Hf Hf Hf O O O O O Hf Hf Hf O O O O O O Hf O O O Hf Hf O O Hf Hf O O O O O Ta O Ta Rb O O Rb O Ta Rb O Ta O O O Rb O", "tags": "10001101011011010100010001101011110100110100101110011000110110110010001012112222121121221212222111111221211221212112211222212111121221121112221211111111111111111111", "positions_angstrom": [[10.006, 6.839, 12.474], [0.661, 9.747, 8.375], [6.392, 0.08, 6.111], [7.056, 6.276, 8.0], [0.849, 4.581, 13.249], [6.592, 4.713, 10.132], [3.548, 4.322, 8.622], [5.143, 1.683, 13.306], [1.014, 5.761, 5.753], [2.707, 2.682, 13.023], [3.171, 8.026, 10.289], [2.032, 4.522, 6.051], [1.625, 9.732, 10.92], [6.576, 9.376, 10.156], [0.21, 8.219, 6.257], [8.682, 2.228, 9.684], [8.786, 9.761, 7.1], [3.446, 5.408, 9.802], [6.623, 9.384, 8.525], [3.448, 2.837, 9.27], [7.683, 5.137, 8.931], [3.315, 9.745, 10.521], [4.848, 4.446, 7.653], [6.923, 8.059, 6.175], [3.56, 4.6, 5.4], [10.213, 6.474, 9.69], [4.977, 6.41, 11.547], [0.083, 6.417, 8.164], [0.373, 9.522, 9.973], [8.781, 2.547, 8.125], [7.583, 8.288, 10.963], [2.355, 6.403, 12.163], [3.57, 1.279, 13.071], [3.548, 0.368, 11.766], [0.452, 0.403, 5.997], [7.658, 3.246, 14.574], [10.4, 6.648, 6.554], [6.131, 1.59, 6.678], [0.62, 5.468, 10.586], [8.192, 8.374, 13.503], [1.228, 3.154, 5.603], [0.808, 5.823, 12.159], [7.602, 1.926, 7.237], [0.953, 1.858, 6.564], [10.267, 8.02, 10.135], [5.069, 4.354, 6.046], [8.726, 5.924, 9.9], [5.05, 9.38, 10.601], [5.985, 4.332, 12.87], [2.431, 1.623, 7.173], [10.278, 2.245, 7.618], [1.882, 3.582, 14.101], [8.525, 1.061, 10.77], [3.51, 1.493, 8.365], [5.62, 2.829, 5.726], [5.017, 1.381, 7.831], [8.394, 7.46, 12.194], [6.222, 5.348, 11.618], [8.871, 6.285, 6.067], [3.462, 6.586, 10.915], [9.739, 0.022, 10.605], [7.275, 6.494, 6.409], [7.515, 6.089, 12.336], [8.473, 2.283, 17.308], [2.263, 4.556, 7.663], [8.531, 4.134, 7.993], [7.112, 0.343, 10.603], [10.399, 9.663, 6.93], [6.222, 5.468, 5.654], [3.064, 0.186, 9.174], [2.634, 4.531, 15.213], [7.186, 9.444, 6.99], [1.327, 2.5, 15.238], [4.003, 10.188, 24.588], [6.92, 2.011, 16.842], [8.985, 7.998, 20.342], [9.239, 2.542, 22.587], [7.499, 7.748, 24.542], [7.505, 10.191, 24.591], [5.75, 3.79, 24.171], [5.919, 2.26, 20.464], [7.502, 1.131, 23.066], [7.48, 1.173, 20.969], [8.481, 3.851, 17.757], [4.0, 2.496, 24.538], [9.856, 10.182, 17.433], [4.005, 6.376, 23.065], [9.252, 0.012, 22.777], [2.012, 6.789, 18.779], [3.999, 4.939, 24.596], [1.964, 1.753, 18.024], [2.245, 2.536, 22.585], [0.505, 4.935, 24.6], [9.247, 7.79, 22.585], [5.754, 0.013, 22.773], [9.422, 1.408, 16.34], [0.846, 4.604, 17.451], [6.089, 6.273, 18.798], [2.219, 1.152, 20.016], [7.569, 6.448, 20.944], [9.899, 9.273, 19.219], [5.754, 9.041, 24.163], [5.748, 2.539, 22.582], [5.578, 9.723, 18.272], [7.5, 4.94, 24.6], [9.249, 2.406, 20.484], [8.886, 1.434, 18.69], [0.495, 2.493, 24.541], [9.249, 3.79, 24.175], [5.763, 7.378, 20.4], [5.754, 5.26, 22.781], [4.006, 1.489, 20.911], [7.502, 6.379, 23.07], [3.954, 6.594, 20.983], [6.423, 8.786, 16.775], [2.256, 9.038, 24.163], [0.506, 6.373, 23.068], [7.588, 7.974, 15.4], [5.373, 1.212, 18.697], [2.261, 7.785, 22.578], [7.494, 2.497, 24.543], [4.009, 7.746, 24.536], [9.253, 5.263, 22.788], [2.466, 7.861, 20.344], [4.002, 1.127, 23.063], [0.433, 5.605, 19.203], [2.145, 9.778, 19.91], [4.444, 8.624, 19.491], [0.458, 1.312, 20.913], [0.51, 7.744, 24.535], [1.061, 9.903, 16.554], [2.253, 5.258, 22.778], [9.253, 9.042, 24.168], [7.126, 8.829, 19.777], [0.487, 6.919, 20.861], [0.503, 10.185, 24.594], [7.564, 5.04, 19.159], [2.698, 0.432, 16.25], [10.444, 3.951, 20.108], [2.25, 0.01, 22.774], [0.501, 1.125, 23.068], [2.251, 3.789, 24.171], [3.912, 2.117, 16.281], [5.754, 7.788, 22.578], [5.852, 3.676, 18.983], [8.42, 1.755, 12.23], [9.141, 8.748, 16.328], [6.746, 5.06, 14.636], [7.622, 3.678, 20.62], [5.305, 2.913, 17.304], [5.009, 8.922, 13.372], [5.765, 4.364, 16.105], [9.156, 6.463, 18.907], [0.489, 6.731, 15.606], [5.907, 6.746, 14.684], [7.023, 1.811, 13.572], [4.118, 6.688, 16.9], [3.024, 0.328, 14.285], [2.169, 3.464, 16.884], [7.298, 0.298, 14.432], [8.226, 6.009, 15.354], [3.981, 9.799, 17.07], [10.322, 0.176, 13.793], [3.62, 4.068, 17.847]]}, "structure_after_r2SCAN": {"cell_angstrom": [10.5, 10.5, 30.0], "elements": "O O O O O O Si O O O O Si O Si O O O O O O Si Si O O O Si O O Si Si O O Si O O O Si Si O O O Si O Si O Si O O O O O Si Si Si O O Si Si O Si O Si O Si O O O Si O O O Si O O O Hf O O O Hf Hf Hf O O O Hf Hf O O O O O O O O O O O Hf O O Hf O Hf O Hf O O Hf Hf O O Hf O O Hf Hf Hf O O O O O Hf Hf Hf O O O O O O Hf O O O Hf Hf O O Hf Hf O O O O O Ta O Ta Rb O O Rb O Ta Rb O Ta O O O Rb O", "tags": "10001101011011010100010001101011110100110100101110011000110110110010001012112222121121221212222111111221211221212112211222212111121221121112221211111111111111111111", "positions_angstrom": [[10.019, 6.785, 12.398], [0.661, 9.747, 8.375], [6.392, 0.08, 6.111], [7.056, 6.276, 8.0], [0.874, 4.533, 13.125], [6.589, 4.718, 10.119], [3.548, 4.322, 8.622], [5.257, 1.654, 13.262], [1.014, 5.761, 5.753], [2.861, 2.767, 12.923], [3.163, 8.042, 10.239], [2.032, 4.522, 6.051], [1.642, 9.737, 10.939], [6.58, 9.345, 10.15], [0.21, 8.219, 6.257], [8.662, 2.198, 9.674], [8.786, 9.761, 7.1], [3.463, 5.421, 9.784], [6.623, 9.384, 8.525], [3.448, 2.837, 9.27], [7.683, 5.137, 8.931], [3.334, 9.754, 10.506], [4.848, 4.446, 7.653], [6.923, 8.059, 6.175], [3.56, 4.6, 5.4], [10.225, 6.464, 9.684], [4.994, 6.467, 11.496], [0.083, 6.417, 8.164], [0.4, 9.514, 9.974], [8.781, 2.547, 8.125], [7.582, 8.22, 10.873], [2.363, 6.418, 12.113], [3.67, 1.338, 12.99], [3.605, 0.426, 11.69], [0.452, 0.403, 5.997], [7.77, 3.37, 14.453], [10.4, 6.648, 6.554], [6.131, 1.59, 6.678], [0.659, 5.436, 10.517], [8.275, 8.433, 13.361], [1.228, 3.154, 5.603], [0.834, 5.796, 12.085], [7.602, 1.926, 7.237], [0.953, 1.858, 6.564], [10.294, 8.01, 10.14], [5.069, 4.354, 6.046], [8.74, 5.911, 9.902], [5.055, 9.351, 10.595], [5.934, 4.38, 12.836], [2.431, 1.623, 7.173], [10.278, 2.245, 7.618], [1.961, 3.614, 13.982], [8.535, 1.034, 10.768], [3.51, 1.493, 8.365], [5.62, 2.829, 5.726], [5.017, 1.381, 7.831], [8.427, 7.442, 12.112], [6.208, 5.374, 11.589], [8.871, 6.285, 6.067], [3.476, 6.614, 10.876], [9.752, 0.003, 10.59], [7.275, 6.494, 6.409], [7.522, 6.086, 12.322], [8.481, 2.392, 17.116], [2.263, 4.556, 7.663], [8.531, 4.134, 7.993], [7.129, 0.291, 10.65], [10.399, 9.663, 6.93], [6.222, 5.468, 5.654], [3.064, 0.186, 9.174], [2.65, 4.626, 15.07], [7.186, 9.444, 6.99], [1.414, 2.53, 15.102], [3.926, 10.29, 24.371], [6.936, 2.113, 16.622], [8.914, 8.11, 20.138], [9.162, 2.643, 22.369], [7.422, 7.85, 24.325], [7.428, 10.293, 24.374], [5.673, 3.891, 23.953], [5.869, 2.379, 20.273], [7.425, 1.232, 22.848], [7.418, 1.283, 20.751], [8.478, 3.941, 17.626], [3.924, 2.597, 24.32], [9.878, 10.316, 17.263], [3.928, 6.477, 22.847], [9.175, 0.113, 22.56], [1.927, 6.933, 18.538], [3.923, 5.04, 24.379], [1.964, 1.878, 17.888], [2.168, 2.637, 22.368], [0.428, 5.037, 24.383], [9.17, 7.891, 22.368], [5.677, 0.114, 22.556], [9.479, 1.553, 16.163], [0.827, 4.709, 17.268], [6.031, 6.378, 18.588], [2.156, 1.27, 19.871], [7.495, 6.546, 20.73], [9.835, 9.383, 19.038], [5.678, 9.142, 23.946], [5.671, 2.64, 22.365], [5.591, 9.834, 18.114], [7.423, 5.042, 24.383], [9.196, 2.53, 20.27], [8.857, 1.512, 18.49], [0.418, 2.595, 24.324], [9.172, 3.892, 23.958], [5.675, 7.469, 20.189], [5.677, 5.361, 22.563], [3.965, 1.573, 20.703], [7.425, 6.48, 22.853], [3.869, 6.694, 20.76], [6.49, 8.887, 16.664], [2.179, 9.139, 23.946], [0.429, 6.474, 22.851], [7.652, 8.092, 15.278], [5.374, 1.342, 18.487], [2.184, 7.886, 22.361], [7.418, 2.599, 24.326], [3.932, 7.848, 24.319], [9.176, 5.365, 22.571], [2.395, 7.972, 20.116], [3.925, 1.228, 22.846], [0.362, 5.726, 18.992], [2.1, 9.903, 19.702], [4.385, 8.722, 19.262], [0.364, 1.4, 20.711], [0.434, 7.845, 24.318], [1.108, 10.01, 16.44], [2.177, 5.359, 22.561], [9.176, 9.144, 23.951], [7.053, 8.936, 19.598], [0.425, 7.023, 20.646], [0.426, 10.286, 24.376], [7.511, 5.164, 18.989], [2.722, 0.562, 16.129], [10.412, 4.073, 19.921], [2.173, 0.111, 22.557], [0.424, 1.227, 22.85], [2.174, 3.891, 23.953], [3.926, 2.251, 16.126], [5.678, 7.89, 22.361], [5.817, 3.804, 18.812], [8.487, 1.742, 12.22], [9.222, 8.868, 16.151], [6.823, 5.17, 14.522], [7.574, 3.79, 20.441], [5.325, 3.022, 17.14], [5.034, 9.022, 13.374], [5.829, 4.48, 15.976], [9.089, 6.583, 18.695], [0.57, 6.88, 15.451], [5.979, 6.858, 14.574], [7.127, 1.834, 13.593], [4.099, 6.817, 16.689], [3.055, 0.396, 14.171], [2.173, 3.576, 16.747], [7.429, 0.315, 14.438], [8.298, 6.14, 15.247], [4.042, 9.908, 16.847], [10.471, 0.15, 13.649], [3.628, 4.198, 17.672]]}, "run_times": ["melt and quench of 2 cells with the learned potential PET-MAD, 64 runs (164 atoms): 2,657 to 6,683 s each on 4 vCPUs (AMD EPYC, Intel Xeon).", "r²SCAN relaxation, 128 runs (164 atoms): 102 to 1,099 s each on 16 vCPUs (AMD EPYC, Intel Xeon).", "HSE06 single point, 4 runs (164 atoms): 450 to 1,037 s each on 16 vCPUs (AMD EPYC, Intel Xeon)."]}